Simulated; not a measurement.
{"formula": "Cs2BeSiS4", "space_group": "Fddd", "property": "relaxed structure and formation energy", "method": {"name": "r²SCAN+rVV10", "program": "dft"}, "notes": ["A learned potential took the relaxation's first steps, and DFT finished it. No distortion of lower symmetry was looked for, except any that an order of spins or orbitals brings, so the crystal may be unstable against one.", "The hull is built from a list of measured and predicted phases of these elements, in the same method. Most of those were relaxed by a learned potential and then loosely by DFT, which in a few left the potential's cell as it was.", "The formation energy is relative to bcc Cs, hcp Be, diamond Si and orthorhombic S₈.", "The gap in r²SCAN+rVV10 is typically 20 to 30% too narrow, by our tests."], "structure": {"origin_choice": 2, "cell": {"a": 5.476, "b": 13.379, "c": 24.39}, "sites": [["Cs", "16g", 0.125, 0.125, 0.3013], ["Be", "8a", 0.125, 0.125, 0.125], ["Si", "8b", 0.125, 0.125, 0.625], ["S", "32h", 0.1236, 0.2891, 0.8277]], "relaxed_in": "r²SCAN+rVV10", "before_relaxation": {"source": "a calculated one from the Alexandria database", "space_group": "Fddd", "origin_choice": 2, "cell": {"a": 5.512, "b": 13.954, "c": 25.066}, "sites": [["Cs", "16g", 0.125, 0.125, 0.3017], ["Be", "8a", 0.125, 0.125, 0.125], ["Si", "8b", 0.125, 0.125, 0.625], ["S", "32h", 0.1244, 0.2917, 0.8291]]}}, "values": {"formation_energy_eV_per_atom": -1.34, "energy_above_hull_meV_per_atom": 8, "cohesive_energy_eV_per_atom": 4.16, "band_gap_eV": 3.75, "gap_is_direct": false, "least_direct_gap_eV": 3.98, "density_g_per_cm3": 3.21, "volume_Å3_per_atom": 27.92, "magnetic_order": "none", "dimensions_of_bonding": 3, "is_polar": false, "nearest_neighbours_Å": {"Si–S": 2.12, "Be–S": 2.13, "Cs–S": 3.56}, "neighbours": {"Cs": "8 S at 3.56 to 3.68 Å", "Be": "4 S at 2.13 Å [BeS₄ tetrahedron, angles 100 to 115°]", "Si": "4 S at 2.12 Å [SiS₄ tetrahedron, angles 100 to 114°]", "S": "1 Si at 2.12 Å, 1 Be at 2.13 Å and 4 Cs at 3.56 to 3.68 Å"}, "shortest_distances_of_other_pairs_Å": {"Be–Si": 2.74}, "lowest_mixture_of_other_formulas": [{"formula": "Cs2SiS3", "space_group": "C2/m", "share_of_atoms": 0.75, "formation_energy_eV_per_atom": -1.355, "structure_is_from": "the Materials Project"}, {"formula": "BeS", "space_group": "F-43m", "share_of_atoms": 0.25, "formation_energy_eV_per_atom": -1.237, "structure_is_from": "the Materials Project"}], "energy_above_that_mixture_meV_per_atom": -14}, "notes_on_the_results": {"notes": ["Through its 4 S, Be shares edges with 2 Si. Through its 4 S, Si shares edges with 2 Be. That count leaves out Cs.", "The crystal lies 8 meV per atom above another structure of this formula, one from our own calculations in space group Fddd too but with its atoms arranged differently. That structure has a formation energy of −1.348 eV per atom and 27.8 Å³ per atom, and is listed with 16 atoms in its primitive cell. On its own mesh of k-points, that structure's gap is 4.0 eV in r²SCAN+rVV10.", "No moments survive from a start with parallel spins.", "The band gap is indirect, from Γ to a point near k = (0.37, 1, 1). The least direct gap lies at Γ. Here k is in the reciprocal axes of the conventional cell."], "on_the_method": {"known_error": "On compounds with a large volume per atom in our tests, it missed measured formation enthalpies by 0.06 eV per atom and volumes by 1.7% on average. Its competing phases and elements may have used any of our builds. Put on one zero, their energies agreed within 0.13 meV per atom in nine of ten, but about one magnetic run in fifty ended in another state."}}, "run_times": {"relaxation_and_ground_state": ["The learned potential PET-MAD, first guess at the structure, which DFT may not use (16 atoms): 10 s on 4 vCPUs (Intel Xeon).", "r²SCAN+rVV10 single point, 2 runs (16 atoms): 29 s (20 k-points, spin-polarised) and 33 s (80 k-points) on 4 vCPUs (Intel Xeon).", "r²SCAN+rVV10 relaxation (16 atoms, 20 k-points, 6 steps): 15 s on 16 vCPUs (Intel Xeon).", "r²SCAN+rVV10 single point with band energies, 2 runs (16 atoms, 20 k-points): 10 s (bands at 27 k-points) and 28 s (bands at 64 k-points) on 16 vCPUs (Intel Xeon).", "r²SCAN+rVV10 single point with band energies (16 atoms, 20 k-points, bands at 14 k-points): 32 s on 4 vCPUs (Intel Xeon).", "Together these used 21 vCPU-minutes."]}}